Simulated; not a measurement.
{"formula": "InGa3Sb4", "space_group": "P-43m", "property": "band gap under pressure", "method": {"name": "r²SCAN+rVV10, from cells of slightly less and more volume with the shape and atoms relaxed, at 0 K", "program": "dft", "known_error": "In our tests of r²SCAN on nine mostly stiff crystals without moments, the gap's dE/d ln V was on average 1.0 eV from the measured one and its dE/dP 7 meV per GPa, though a soft crystal's error per GPa can be many times that."}, "notes": ["The remaining notes are on the crystal's structure and ground state.", "With spin–orbit coupling a gap in r²SCAN+rVV10 is usually too narrow, so it needn't be nearer the real one than the gap without."], "caution": "Some of these results are doubtful; see the notes after them.", "structure": {"cell": {"a": 6.211}, "sites": [["In", "1a", 0, 0, 0], ["Ga", "3c", 0, 0.5, 0.5], ["Sb", "4e", 0.2583, 0.2583, 0.2583]], "relaxed_in": "r²SCAN+rVV10", "starting_structure": "an ordered model of a disordered alloy, made by putting other elements into a structure from the Materials Project or the Crystallography Open Database and relaxing it with the learned potential PET-OMat"}, "values": {"gap_slope_with_pressure_meV_per_GPa": 103, "gap_slope_with_log_volume_eV": -5.44, "least_direct_gap_slope_with_log_volume_eV": -5.44, "hydrostatic_bulk_modulus_GPa": 52.8}, "ground_state": {"method": "r²SCAN+rVV10", "program": "dft", "energy_above_hull_meV_per_atom": 14, "band_gap_eV": 0.19, "band_gap_with_spin_orbit_eV": 0.0, "magnetic_order": "none"}, "notes_on_the_results": {"notes": ["With 1% less and more volume (steps of 0.01 in ln V), and the shape and atoms relaxed, the pressure changes by +0.54 and −0.51 GPa, which is a bulk modulus of 52.8 GPa.", "The r²SCAN+rVV10 gap changes by +53 meV when squeezed and by −55 meV when stretched, so dE/d ln V is −5.44 eV and dE/dP is 103.1 meV per GPa.", "The gap stays direct, so the least direct gap has nearly the same slope.", "Spin–orbit coupling closes the gap in r²SCAN+rVV10, so these values, which leave it out, may be far off.", "The remaining notes are on the crystal's structure and ground state.", "In r²SCAN+rVV10, a gap as narrow as this crystal's is often half the real one, or less."]}, "run_times": {"this_property": ["r²SCAN+rVV10 relaxation in a fixed cell, 3 runs (8 atoms, 256 k-points): from 6 s (1 step) to 8 s (3 steps) on 16 vCPUs (AMD EPYC), summing to 20 s.", "r²SCAN+rVV10 single point with band energies, 2 runs (8 atoms, 5×5×5 k-mesh, bands at 36 k-points): 15 s each on 4 vCPUs (Intel Xeon).", "Together these used 7.3 vCPU-minutes."]}}